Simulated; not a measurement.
{"formula": "IrTe2", "space_group": "C2/m", "property": "surface energy and work function", "of": {"face": "(1 0 0)", "termination": "Te, with Ir at 1.20 Å beneath it as cut"}, "method": {"name": "r²SCAN on a slab", "program": "dft", "known_error": "In our r²SCAN tests, work functions were 0.2 eV too low on average and up to 0.7 (37 faces of 16 crystals), and five elements' mean surface energies within 21% of measurement; compounds' are untested."}, "notes": ["The surface stress is rough: in our test on one face of a metal, it went from 0.8 to 1.9 N/m with the mesh and the thickness.", "The cut breaks 9.2 Ir–Te (2.75 Å) bonds per nm², for the two new faces together.", "The slab is bare and stoichiometric. A learned potential (PET-OMat) chose its cut and starting positions, from which r²SCAN relaxed it. A reconstruction may have been missed, and no other thickness was tried.", "The values leave out spin–orbit coupling."], "values": {"surface_energy_J_per_m2": 0.59, "work_function_eV": 4.95, "tensile_surface_stress_averaged_over_directions_N_per_m": 1.3, "outer_atoms_move_out_from_slab_middle_A": {"Te": -0.13}}, "measured": ["Measured on IrTe2 (P-3m1): work function 5.3 eV (single crystal, (001) face, 298 K, photoemission secondary-electron edge)."], "structure": {"cell": {"a": 20.057, "b": 4.028, "c": 5.405, "beta": 90.35}, "sites": [["Ir", "2a", 0, 0, 0], ["Ir", "4i", 0.3406, 0, 0.5025], ["Te", "4i", 0.1209, 0, 0.2132], ["Te", "4i", 0.2193, 0, 0.7376], ["Te", "4i", 0.4558, 0, 0.2785]], "relaxed_in": "r²SCAN", "starting_structure": "a calculated one from the Materials Project", "slab": {"atoms": 18, "thickness_A": 20.1, "surface_cell": {"a": 4.03, "b": 5.41, "gamma": 90.0}}}, "ground_state": {"method": "r²SCAN", "program": "dft", "energy_above_hull_meV_per_atom": 0, "magnetic_order": "none"}, "run_times": {"this_property": ["The learned potential PET-OMat, first guess at the structure, which DFT may not use (9 atoms): 11 s on 4 vCPUs (AMD EPYC).", "The learned potential PET-OMat, screening and relaxations of candidate slabs, 3 runs (at most 112 atoms): from 34 s (1 face) to 4.5 min (17 faces) on 16 vCPUs (AMD EPYC), summing to 5.9 min.", "r²SCAN relaxation in a fixed cell, 3 runs (cell with vacuum): from 32 s (18 atoms, 63 k-points, 6 steps) to 1.7 min (54 atoms, 14 k-points, 6 steps) on 16 vCPUs (AMD EPYC), summing to 3.4 min.", "r²SCAN single point, 6 runs: from 33 s (18 atoms, 140 k-points, cell with vacuum) to 2.4 min (54 atoms, 30 k-points, cell with vacuum) on 16 vCPUs (AMD EPYC), summing to 6.2 min.", "Together these used 4.1 vCPU-hours.", "These runs were for 3 cuts of its faces together."]}}